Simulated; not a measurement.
{"what": "The passage of one Sn atom through monolayer h-BN with a 21.8° tilt boundary of pentagons and heptagons, with B–B bonds.", "series": ["Metals through monolayer h-BN with a 21.8° tilt boundary of pentagons and heptagons, with B–B bonds (the metal changes)", "Sn through openings in monolayer h-BN (the opening changes)"], "method": "Plane-wave PAW DFT in our DFT code, with a smooth cutoff about 510 eV, Gaussian smearing of 0.01 eV, a dipole correction and a search for lower electronic states at each minimum and top. Structures, and every value that names no other method, are from r²SCAN+rVV10 on Γ alone, at its own lattice constant. The values of HSE06+rVV10, rev-vdW-DF2, RPBE are single points at those structures, and not their own minima or saddles. HSE06's rVV10 has our DFT code's own fitted damping. RPBE has no dispersion. The periodic cell is neutral, with one guest, and the sheet free-standing, with no substrate, metal film or field. Energies are static, with no zero-point or thermal terms, and with collinear spin and no spin–orbit coupling.", "search": "The learned potential PET-MAD-S 1.6 proposed the structures: it dropped the atom on up to ten spots of each face (or of one, where they're alike) and put it at 16 random places in the sheet, all within 2.3 Å of the defect's middle, and relaxed 8 ways through, of which 3 had their minima relaxed in DFT. The minima and tops given here were then relaxed in r²SCAN+rVV10, with every atom free and the cell fixed, the tops by a climbing elastic band. The atom was also dropped into the widest channel in r²SCAN+rVV10 itself. The path is the lowest over all those hops, which may be joined through copies by symmetry. Hops that looked far lower than the highest weren't climbed. No path was tried on which the atom stays behind in place of one of the sheet's, so a lower route may exist.", "lab_check": "The barriers are unchecked, as we found no measured one for a metal's passage through a known opening. Against related measurements, mostly on supported sheets or bulk crystals, r²SCAN+rVV10 missed two of our marks. Taking a top under the free atom's energy plus 0.3 eV as passable, it gave 4 of 5 reported outcomes (3 of them inferred with DFT's help), but not the only one that was blocked, Au at bilayer silica. For K on graphene it gave a binding 46% (0.46 eV) stronger, and a height just over 7% lower, than those on graphite, against marks of 25% and 7%. It met our marks on 6 bond lengths in graphene's holes (1.2% off on average; 4 are EXAFS fits of N-doped carbon powders) and on adatoms' sites and magnetism (5 of 6 right, but not Co's site).", "known_errors": "The search can miss a lower path or minimum. A second one, with other random starts and twice the effort, moved 5 of 58 random cases' barriers by over 0.1 eV: one down by 0.4 eV (53%), and four up by 8 to 14%. Another learned potential led DFT to a barrier over 0.1 eV lower in 2 of 27 (by 4 to 5%), and to such a deeper minimum in 1 of 28 (by 7% of its binding). Cells about twice as large moved 10 barriers by 0.05 eV on average (1.5% of their mean, but 45% of the smallest), and their binding energies by up to 7%, though the cases that depend most on the k-mesh weren't among them. In 4 cases VASP, on the same structures, differed by up to 0.02 eV in the barrier (at most 8%) and up to 0.13 eV in the binding energy (29% of that one).", "definitions": "A minimum counts if the guest has pulled none of the sheet's atoms from its place and lies within 3.1 Å of the defect's axis, or else only where no other was found. A landing is the lowest such one that an atom dropped from that side relaxed into, which can lie within the sheet, or at which the proposed paths stopped at over 0.5 Å from the middle on that side, if the way from there has the same top. A barrier is the path's top over that landing, so it leaves out the energy to get away again afterwards. The binding energy is the free atom's and the empty sheet's, less that of the deepest minimum that counts, which needn't lie on the path. A height is over the sheet's middle plane, as that lies about the atom. The solid metal is β-Sn.", "empty_sheet": {"cell": "B48N48", "unstrained_lattice_constant_A": 2.499, "faces_are_alike": false, "widest_straight_channel_radius_to_the_nuclei_A": 1.59, "buckling_A": 2.13, "cell_moment_muB": {"r²SCAN+rVV10": 0.0, "HSE06+rVV10": 0.0, "rev-vdW-DF2": 0.0, "RPBE": 0.0}, "highest_filled_and_lowest_empty_level_from_the_upper_vacuum_eV": {"r²SCAN+rVV10": [-5.38, -2.05], "HSE06+rVV10": [-5.95, -1.81]}, "about": "The cell holds two opposed boundaries, 9.7 Å apart, and its sides were relaxed before the guest came. The second has the other element's like bonds, and the levels can be its."}, "free_atom_moment_muB": {"r²SCAN+rVV10": 2.0, "HSE06+rVV10": 2.0, "rev-vdW-DF2": 2.0, "RPBE": 2.0}, "energies": {"barrier_from_above_eV": {"r²SCAN+rVV10": 5.93, "HSE06+rVV10": 6.16, "rev-vdW-DF2": 5.76, "RPBE": 5.4}, "barrier_from_below_eV": {"r²SCAN+rVV10": 5.78, "HSE06+rVV10": 5.93, "rev-vdW-DF2": 5.45, "RPBE": 5.12}, "binding_energy_eV": {"r²SCAN+rVV10": 0.85, "HSE06+rVV10": 0.89, "rev-vdW-DF2": 0.99, "RPBE": 0.38}, "top_over_the_free_atom_eV": {"r²SCAN+rVV10": 5.09, "HSE06+rVV10": 5.27, "rev-vdW-DF2": 4.78, "RPBE": 5.02}, "deepest_minimum_over_the_solid_metal_eV": {"r²SCAN+rVV10": 2.54}, "top_over_the_solid_metal_eV": {"r²SCAN+rVV10": 8.48}, "deepest_minimum_over_an_adatom_on_the_perfect_sheet_eV": {"r²SCAN+rVV10": -0.29, "HSE06+rVV10": -0.36, "rev-vdW-DF2": -0.47, "RPBE": -0.34}, "top_over_an_adatom_on_the_perfect_sheet_eV": {"r²SCAN+rVV10": 5.64, "HSE06+rVV10": 5.8, "rev-vdW-DF2": 5.3, "RPBE": 5.06}}, "agreement": {"barrier_from_above": "The 4 functionals span 0.76 eV (13% of r²SCAN+rVV10's value), and agree on the sign.", "binding_energy": "The 4 functionals span 0.61 eV (72% of r²SCAN+rVV10's value), and agree on the sign.", "top_over_the_free_atom": "The 4 functionals span 0.49 eV (10% of r²SCAN+rVV10's value), and agree on the sign."}, "rates": {"about": "log₁₀ of the passages a second of an atom at the upper landing, by Arrhenius's law with an assumed, and not calculated, attempt frequency of 10¹³ per second. It leaves out getting away on the far side, and the atom's leaving by easier ways.", "at_100_C": {"r²SCAN+rVV10": -67.1, "HSE06+rVV10": -70.2, "rev-vdW-DF2": -64.8, "RPBE": -59.9, "spread_in_decades": 10.3}, "at_400_C": {"r²SCAN+rVV10": -31.4, "HSE06+rVV10": -33.1, "rev-vdW-DF2": -30.1, "RPBE": -27.4, "spread_in_decades": 5.7}}, "landing_from_above": {"height_A": 2.35, "nearest_neighbours_A": {"N": [2.45, 2.45], "B": [2.55, 2.59, 2.59]}, "guest_hirshfeld_moment_muB": 0.0, "guest_bader_charge_e": 0.5, "largest_move_of_a_sheet_atom_A": 0.08, "cell_moment_muB": {"r²SCAN+rVV10": 0.0, "HSE06+rVV10": 0.0, "rev-vdW-DF2": 0.0, "RPBE": 0.0}, "highest_filled_and_lowest_empty_level_from_the_upper_vacuum_eV": {"r²SCAN+rVV10": [-3.9, -2.56], "HSE06+rVV10": [-4.16, -2.36]}}, "landing_from_below": {"height_A": -2.57, "nearest_neighbours_A": {"N": [2.55], "B": [2.84]}, "guest_hirshfeld_moment_muB": 1.49, "guest_bader_charge_e": 0.14, "largest_move_of_a_sheet_atom_A": 0.17, "cell_moment_muB": {"r²SCAN+rVV10": 2.0, "HSE06+rVV10": 2.0, "rev-vdW-DF2": 2.0, "RPBE": 2.0}, "highest_filled_and_lowest_empty_level_from_the_upper_vacuum_eV": {"r²SCAN+rVV10": [-4.06, -2.79], "HSE06+rVV10": [-4.31, -2.65]}}, "top_of_the_path": {"height_A": 0.06, "nearest_neighbours_A": {"N": [1.99], "B": [2.07, 2.1, 2.2]}, "guest_hirshfeld_moment_muB": 0.0, "guest_bader_charge_e": 0.72, "sheet_bonds_opened": ["B–B from 1.66 to 2.92 Å", "B–N from 1.52 to 3.32 Å"], "largest_move_of_a_sheet_atom_A": 1.86, "cell_moment_muB": {"r²SCAN+rVV10": 0.0, "HSE06+rVV10": 0.0, "rev-vdW-DF2": 0.0, "RPBE": 0.0}, "highest_filled_and_lowest_empty_level_from_the_upper_vacuum_eV": {"r²SCAN+rVV10": [-4.48, -2.4], "HSE06+rVV10": [-4.81, -2.17]}, "energy_of_bending_the_sheet_alone_eV": 10.67}, "path": {"about": "From above to below, in r²SCAN+rVV10. Energies count from the landing from above, and the images' include the smearing's entropy.", "steps": [{"minimum_eV": 0.0, "height_A": 2.35, "nearest_neighbours_A": {"N": [2.45, 2.45], "B": [2.55, 2.59, 2.59]}}, {"hop": "not climbed, as it looked far lower than the highest"}, {"minimum_eV": 0.14, "height_A": 2.51, "nearest_neighbours_A": {"N": [2.76], "B": [2.82, 2.83]}}, {"hop": "climbed", "top_eV": 5.93, "images_height_A": [2.51, 2.12, 2.02, 1.56, 0.06, -1.4, -2.38, -2.84, -2.57], "images_eV": [0.14, 0.93, 0.98, 3.32, 5.93, 3.44, 0.92, 0.42, 0.16], "images_cell_moment_muB": [2.0, 0.0, 0.0, 0.0, 0.0, 0.0, 2.0, 2.0, 2.0]}, {"minimum_eV": 0.16, "height_A": -2.57, "nearest_neighbours_A": {"N": [2.55], "B": [2.84]}}], "crosses_this_far_from_the_axis_A": 0.4, "higher_paths_tops_eV": [6.75, 6.81]}, "structures": {"about": "Cartesian positions in Å, from r²SCAN+rVV10, of the guest and of 24 of the sheet's atoms about its way.", "cell": [[13.252, 0.0, 0.0], [0.0, 19.331, 0.0], [0.0, 0.0, 14.0]], "empty": ["N 2.84 1.18 1.08", "B 0.93 -3.14 0.40", "B 1.44 0.83 1.02", "B 1.44 -0.83 1.02", "N 0.45 -1.79 0.70", "B 3.67 0.00 1.03", "N 2.84 -1.18 1.08", "N 2.35 -3.44 0.35", "B 3.33 -2.42 0.64", "B -0.96 -1.41 0.66", "N -3.78 -1.18 1.08", "B -3.30 -2.42 0.64", "N -1.87 -2.55 0.48", "B -2.95 0.00 1.03", "N -1.51 0.00 0.80", "N -3.78 1.18 1.08", "B -3.30 2.42 0.64", "N 0.00 -4.20 0.11", "B -1.41 -3.88 0.17", "N -1.87 2.55 0.48", "N 0.45 1.79 0.70", "B -0.96 1.41 0.66", "B 0.93 3.14 0.40", "B 3.33 2.42 0.64"], "landing_from_above": ["Sn 2.41 0.03 3.23", "N 2.85 1.16 1.11", "B 0.92 -3.14 0.45", "B 1.41 0.80 0.97", "B 1.41 -0.80 0.99", "N 0.43 -1.81 0.71", "B 3.73 0.00 1.05", "N 2.85 -1.16 1.14", "N 2.35 -3.44 0.44", "B 3.34 -2.43 0.72", "B -0.96 -1.41 0.65", "N -3.78 -1.17 1.06", "B -3.30 -2.42 0.64", "N -1.88 -2.55 0.47", "B -2.94 0.00 1.00", "N -1.51 0.00 0.77", "N -3.78 1.18 1.04", "B -3.30 2.42 0.60", "N 0.00 -4.20 0.14", "B -1.41 -3.89 0.18", "N -1.88 2.55 0.43", "N 0.43 1.81 0.68", "B -0.96 1.41 0.62", "B 0.92 3.14 0.40", "B 3.34 2.43 0.68"], "landing_from_below": ["Sn 0.81 -0.89 -1.84", "N 2.85 1.17 1.10", "B 0.94 -3.15 0.30", "B 1.45 0.83 0.98", "B 1.46 -0.81 0.92", "N 0.45 -1.77 0.53", "B 3.68 0.00 1.03", "N 2.84 -1.18 1.06", "N 2.36 -3.44 0.31", "B 3.33 -2.42 0.61", "B -0.98 -1.39 0.59", "N -3.78 -1.18 1.07", "B -3.30 -2.42 0.62", "N -1.87 -2.55 0.44", "B -2.95 0.00 1.03", "N -1.51 0.00 0.80", "N -3.78 1.17 1.12", "B -3.30 2.42 0.69", "N 0.00 -4.20 0.06", "B -1.41 -3.89 0.13", "N -1.87 2.56 0.53", "N 0.44 1.81 0.75", "B -0.96 1.42 0.69", "B 0.93 3.16 0.47", "B 3.33 2.42 0.69"], "top_of_the_path": ["Sn -0.12 -0.42 1.51", "N 2.69 1.10 0.90", "B 1.14 -3.72 1.27", "B 1.26 1.09 1.01", "B 1.62 -1.51 2.30", "N 0.77 -2.76 2.25", "B 3.55 -0.07 1.14", "N 2.89 -1.33 1.62", "N 2.50 -3.67 0.78", "B 3.41 -2.55 1.01", "B -0.64 -2.36 2.00", "N -3.62 -1.10 1.38", "B -3.17 -2.50 1.26", "N -1.80 -3.07 1.56", "B -2.97 0.29 1.48", "N -1.67 0.79 1.82", "N -3.88 1.33 1.08", "B -3.41 2.62 0.69", "N 0.09 -4.56 0.73", "B -1.34 -4.28 0.89", "N -2.02 2.97 0.76", "N 0.34 2.20 1.09", "B -1.13 2.00 1.28", "B 0.86 3.40 0.50", "B 3.22 2.40 0.49"]}, "run_times": ["relaxation with r²SCAN+rVV10 in our DFT code (2 atoms): 4 s on 8 vCPUs (AMD EPYC).", "starting structures, relaxed by the learned potential PET-MAD-S 1.6 (96 atoms): 117 s on 4 vCPUs (AMD EPYC).", "relaxation with r²SCAN+rVV10 in our DFT code (96 atoms): 33 s on 16 vCPUs (AMD EPYC).", "r²SCAN+rVV10 relaxations in our DFT code, with searches for lower electronic states, 10 runs (96 to 97 atoms): 25 to 476 s each on 16 vCPUs (AMD EPYC).", "a search for resting places and paths, by the learned potential PET-MAD-S 1.6 (97 atoms): 990 s on 8 vCPUs (Intel Xeon).", "r²SCAN+rVV10 climbing elastic band in our DFT code, with a search for lower electronic states at its top, 3 runs (97 atoms): 1,453 to 2,732 s each on 16 vCPUs (AMD EPYC).", "single points in our DFT code, with searches for lower electronic states, by r²SCAN+rVV10, rev-vdW-DF2, RPBE, 5 runs (1 to 97 atoms): 63 to 323 s each on 16 vCPUs (AMD EPYC, Intel Xeon).", "HSE06+rVV10 single point in our DFT code, started from r²SCAN+rVV10's, with searches for lower electronic states, 5 runs (1 to 97 atoms): 18 to 29 s each on one H200.", "single points in our DFT code, with searches for lower electronic states, by r²SCAN+rVV10 (96 atoms): 146 s on 16 vCPUs (AMD EPYC).", "r²SCAN+rVV10 relaxation of the solid metal in our DFT code (2 atoms): 38 s on 8 vCPUs (AMD EPYC)."]}